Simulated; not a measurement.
{"formula": "Rb6InP3S14", "space_group": "C2/c", "property": "point defect", "of": {"defect": "P vacancy", "site": ["P", "4e", 0, 0.943, 0.25]}, "method": {"name": "r²SCAN+rVV10 supercell at one k-point, searched from several starting structures in PBEsol, corrected for its size, and set against HSE06's band edges", "program": "VASP 6.6.1, with our DFT code for the band edges and the permittivity, and pydefect 0.10.1 for the correction", "known_error": "This sort of defect wasn't checked systematically, but donors' levels deeper than 0.1 eV were 0.4 eV from measured ones on average, and anion vacancies' 0.6 eV, and localised holes were up to 0.8 eV too deep; formation energies were 0.5 eV off for Schottky and Frenkel pairs, nearly all in halides, and a like calculation of neutral oxygen vacancies was 0.8 eV off."}, "notes": ["Charges from +3 to −1 were calculated, in a supercell of 48 atoms whose images lie 11.0 Å apart. There, at one mean-value k-point, away from Γ, VASP relaxed 16 defect structures with PBEsol, and then, with r²SCAN+rVV10, the best at each charge that the defect held. A relaxation stops, often at its first step in the second functional, once it is predicted to gain under 4 meV more in the first or 8 meV in the second, and that gain is counted. One that runs out of steps may have up to 50 meV left. The size correction (after Kumagai and Oba) uses a static permittivity of 6.1 to 8.3 by axis. Of two sites it is on the one that is lowest at a charge of +1, by 0.07 eV in PBEsol. Its other charges were started only there, and on another site its levels may differ.", "The remaining notes are on the crystal's structure and ground state.", "The gap in r²SCAN+rVV10 is typically 20 to 30% too narrow, by our tests."], "caution": "Some of these results are doubtful; see the notes after them.", "values": {"host_band_gap_eV": 3.06, "stable_charges": [1, 0, -1], "further_charges_may_be_stable": true, "transition_levels": [{"charges": "+1/0", "above_valence_band_eV": null, "below_conduction_band_eV": null}, {"charges": "0/-1", "above_valence_band_eV": 1.85, "below_conduction_band_eV": 1.21, "kind": "hole localised at the defect"}], "formation_energy_with_fermi_level_at_valence_band_top_eV": {"+2": 0.26, "+1": -0.39, "0": 0.69, "-1": 2.54}, "formation_energy_with_fermi_level_in_mid_gap_eV": 0.69, "growth_for_these_energies": {"favours_the_defect": "most", "chemical_potentials_from_elements_at_0_K_eV": {"P": -1.86}, "in_equilibrium_with": ["elemental S", "solid Rb₃PS₄ from the Materials Project", "solid RbInS₂ from the Materials Project"]}, "opposite_growth": {"chemical_potentials_from_elements_at_0_K_eV": {"P": -0.76}, "in_equilibrium_with": ["solid Rb₂InP₂S₇ (structure by analogy)", "solid Rb₄P₂S₆ from the Materials Project", "solid Rb₂P₂S₆ from the Materials Project"], "adds_to_formation_energy_eV": 1.1}, "unpaired_electrons": {"+1": 0, "0": 1, "-1": 0}, "capture_of_a_carrier": {"charge_before": 0, "captures": "electron", "zero_phonon_line_eV": 1.21, "relaxation_energy_eV": 0.73, "mean_phonon_energy_meV": 33, "huang_rhys_factor": 22.1, "classical_barrier_to_nonradiative_capture_eV": 0.08, "emission_peak_if_radiative_eV": null, "emission_width_at_300_K_eV": null}}, "structure": {"cell": {"a": 19.552, "b": 10.961, "c": 12.952, "beta": 107.24}, "sites": [["Rb", "8f", 0.0932, 0.118, 0.0877], ["Rb", "8f", 0.1171, 0.3183, 0.4891], ["Rb", "8f", 0.215, 0.1143, 0.852], ["In", "4e", 0, 0.632, 0.25], ["P", "4e", 0, 0.943, 0.25], ["P", "8f", 0.1938, 0.4678, 0.8294], ["S", "8f", 0.0435, 0.1756, 0.66], ["S", "8f", 0.0428, 0.4803, 0.1288], ["S", "8f", 0.075, 0.0473, 0.3519], ["S", "8f", 0.1257, 0.3921, 0.239], ["S", "8f", 0.1302, 0.3747, 0.9052], ["S", "8f", 0.2325, 0.3621, 0.7343], ["S", "8f", 0.233, 0.0707, 0.5667]], "relaxed_in": "r²SCAN+rVV10", "starting_structure": "a measured one from the Crystallography Open Database"}, "ground_state": {"method": "r²SCAN+rVV10", "program": "our DFT code", "energy_above_hull_meV_per_atom": 0, "magnetic_order": "none"}, "notes_on_the_results": {"notes": ["Aligned by the mean electrostatic potential, HSE06's valence-band top lies 0.42 eV below r²SCAN+rVV10's, and its conduction-band bottom 0.24 eV above r²SCAN+rVV10's, whose gap is 2.40 eV with the supercell's settings. Unless it is said below, a deep level stays put while those edges move, so its depth changes by that edge's shift.", "The level (+1/0) isn't settled, since if the localised hole comes out too deep, it comes out too near the valence band. The crossing (+1/−1) doesn't depend on that, and lies 1.47 eV above the valence-band top. At the level (0/−1) the hole is localised on and around one S (one with 4 Rb and 2 S neighbours). Its energy is taken from the orbital that it empties, in the distorted cell with that orbital filled, since r²SCAN would spread it out, and moves with the valence-band top from r²SCAN to HSE06.", "At a charge of +1, one S atom nearby moves 1.4 Å towards the site, and then has 2 S at 2.05 to 2.07 Å, while one other S atom moves 1.4 Å towards the site, and 4 atoms have between them formed 3 S–S bonds of 2.05 to 2.07 Å. At a charge of −1, one S atom nearby moves 1.7 Å, and then has 1 S at 2.07 Å, while one other S atom moves 0.9 Å, and 3 atoms have between them formed 2 S–S bonds of 2.07 Å. At a charge of 0 the defect has the localised hole. 40% of its orbital is on one S, with 48% in all on two more S nearby. The first S's 2 bonds to S, of 2.07 Å, shorten by 0.08 Å, and its 4 bonds to Rb, of 3.41 to 3.79 Å, lengthen by between 0.06 and 0.15 Å.", "At a charge of 0 the defect can capture an electron from the conduction-band bottom, which frees 1.21 eV. The atoms then move, by 6.5 amu^½ Å in mass-weighted distance, and give 0.73 eV to phonons, so the emission peaks at 0.47 eV. Of that relaxation, 0.23 eV is the correction for the cell's size, mostly for the ions' polarisation beyond it. The motion and its forces are only those within the cell. By the forces that set off that motion, the phonons' mean energy is 33 meV, and so the Huang–Rhys factor is 22. That makes the band 0.37 eV wide at half its height in the cold, and 0.49 eV at 300 K. The two states' parabolas cross 0.08 eV up, which is the classical barrier to capture without light. Any error in HSE06's gap passes into these energies. Stiff modes rule the phonons' mean energy, so the Huang–Rhys factor is a lower bound. By these energies so much of what the capture frees goes to phonons that it would hardly give light, so its peak and width are only for information. The electron is taken from its band's edge, though by this method it first traps itself in this crystal, by 0.66 eV, which would lower the zero-phonon line by as much. In our tests in GaN, this method's emission peaks were 0.15 to 0.9 eV too low.", "A separate search, for the crystal's doping limits, found this defect lower, with a formation energy at the valence-band top of 5.42 eV at a charge of −2 and 8.30 eV at −3, though perhaps on another site. So a stable charge or a level may be missing or wrong here. By this method a hole also traps itself in the perfect crystal, by 0.35 eV, so no more than the rest of its depth binds it to the defect.", "These numbers aren't settled, and are only for information. Counted from the valence-band top, the runs put the level (+1/0) at 1.08 eV.", "With the Fermi level less than 0.39 eV above the valence-band top, or less than 0.52 eV below the conduction-band bottom, its energy is below zero, so it would form until it had pushed the Fermi level back.", "Only the nearest neighbours are listed, so longer bonds may be left out. HSE06 often makes so wide a gap too narrow, by a few tenths of an eV or, in the widest, by over 2 eV, so levels may lie further from one edge or both than is given, and one just inside the true gap may be missed. The edges' error also passes into the formation energies of charged states, and of those with a shallow or localised carrier."]}, "run_times": {"this_property": ["Our DFT code, r²SCAN single point, 2 runs (48 atoms): 12 s (15 k-points) and 24 s (30 k-points) on 16 vCPUs (AMD EPYC).", "Our DFT code, r²SCAN single point with band energies, 4 runs (48 atoms): from 16 s (15 k-points, bands at 6 k-points) to 37 s (18 k-points, bands at 4 k-points) on 16 vCPUs, summing to 1.8 min.", "Our DFT code, HSE06 single point with band energies (48 atoms, 4 k-points, bands at 1 k-point): 5.2 min on 32 vCPUs (Intel Xeon).", "Our DFT code, r²SCAN DFPT Γ-point phonons, permittivity and Born charges with their ground state (48 atoms, 15 k-points, further k-points of its own for the field's response): 9.5 min on 16 vCPUs (Intel Xeon).", "pydefect, finite-size charge corrections, 28 runs: 2 to 3 s each on 4 vCPUs, summing to 62 s.", "Its runs, timed or not, include those on the perfect crystal, and any on an element, but not those behind its hull of competing phases."]}}